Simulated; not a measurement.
{"formula": "K7CaGd2B15O30", "space_group": "R32", "property": "phonon spectrum", "method": {"name": "harmonic phonons by finite displacements in r²SCAN", "program": "Our DFT code for the forces and phonopy 4.13 for the interpolation, with our own scripts for the force constants and sums", "known_error": "In our tests of r²SCAN, 11 of 136 crystals with a measured structure had an imaginary mode, and in 7 crystals whose lowest mode was at 20i to 73i cm⁻¹, VASP's lay within 9 cm⁻¹ of it."}, "notes": ["The force constants are from frozen waves at 4 distinct wavevectors, on a superlattice that is at least 18 Å across.", "The LO–TO splitting is from Born charges and ε∞ found by perturbation theory in our DFT code with PBEsol, on the crystal as relaxed in PBEsol, so the longitudinal modes and the highest frequency are less sure than the rest.", "The zone's boundary is listed only where a wave doubles the cell.", "The dispersion's lines are in the reciprocal axes of the conventional cell, and run from Γ up to the wave that doubles the primitive cell. A point with * is interpolated, which is least sure for the lowest branches, and can make a real mode imaginary. At ζ = 0 the longitudinal modes have their shift for that direction. Only the lowest and the highest modes are listed, and … stands for the rest.", "A negative frequency is an imaginary one.", "Wavevectors q are in the reciprocal axes of the conventional cell.", "The remaining notes are on the crystal's structure and ground state.", "The gap in r²SCAN is typically 20 to 30% too narrow, by our tests.", "r²SCAN can choose the wrong magnetic order, or give one to a crystal that really has none."], "caution": "Some of these results are doubtful; see the notes after them.", "structure": {"cell": {"a": 13.43, "c": 14.934}, "sites": [["K", "3a", 0, 0, 0], ["K", "9d", 0.4967, 0, 0], ["K", "9e", 0.4687, 0, 0.5], ["Ca", "3b", 0, 0, 0.5], ["Gd", "6c", 0, 0, 0.2768], ["B", "9d", 0.7529, 0, 0], ["B", "18f", 0.0801, 0.5626, 0.2741], ["B", "18f", 0.0972, 0.8679, 0.1385], ["O", "18f", 0.0061, 0.8206, 0.0796], ["O", "18f", 0.0122, 0.4971, 0.2018], ["O", "18f", 0.0286, 0.5928, 0.3407], ["O", "18f", 0.0569, 0.1659, 0.2022], ["O", "18f", 0.0685, 0.1426, 0.6119]], "relaxed_in": "r²SCAN", "starting_structure": "a measured one from the Crystallography Open Database"}, "values": {"has_imaginary_modes": true, "most_imaginary_frequency_cm-1": -32, "most_imaginary_at": "q = (1/2, 0, 1/2)", "highest_frequency_cm-1": 1528, "optical_frequencies_at_gamma_cm-1": [-30, 37, 37, 50, 57, 57, 57, 64, 64, 71, 71, 74, 76, 76, 81, 85, 87, 87, 90, 95, 100, 100, 104, 105, 105, 112, 112, 115, 122, 122, 122, 126, 129, 129, 139, 139, 145, 156, 156, 159, 168, 168, 170, 170, 170, 178, 180, 180, 182, 182, 187, 189, 214, 214, 232, 232, 233, 233, 234, 238, 238, 238, 284, 284, 290, 293, 348, 348, 359, 368, 368, 375, 377, 377, 388, 391, 391, 403, 403, 406, 427, 489, 489, 494, 494, 495, 500, 543, 543, 560, 605, 605, 612, 617, 617, 621, 622, 622, 630, 699, 701, 701, 704, 704, 704, 726, 729, 729, 739, 739, 744, 749, 749, 751, 755, 755, 757, 786, 786, 793, 937, 937, 942, 945, 945, 945, 949, 951, 951, 1037, 1037, 1050, 1050, 1050, 1051, 1051, 1052, 1069, 1218, 1221, 1221, 1225, 1227, 1227, 1253, 1259, 1259, 1333, 1333, 1341, 1378, 1378, 1378, 1381, 1381, 1393, 1441, 1441, 1478, 1478, 1485, 1528], "frequencies_at_zone_boundary_cm-1": {"q = (1/2, 0, 1/2)": [-32, 21, 31, 35, 38, 45, 50, 52, 56, 63, 68, 73, 74, 75, 76, 76, 77, 83, 85, 85, 91, 93, 101, 103, 105, 109, 112, 112, 113, 117, 118, 120, 122, 130, 132, 136, 136, 138, 140, 146, 152, 155, 159, 162, 164, 166, 173, 175, 181, 181, 184, 185, 186, 190, 199, 208, 214, 225, 230, 232, 235, 244, 246, 247, 254, 278, 282, 290, 307, 351, 352, 352, 367, 372, 372, 378, 379, 384, 390, 394, 397, 404, 416, 420, 491, 491, 492, 497, 498, 498, 543, 545, 552, 604, 607, 609, 618, 619, 620, 623, 624, 626, 699, 700, 703, 703, 703, 704, 727, 728, 735, 737, 741, 742, 748, 751, 751, 755, 756, 756, 786, 788, 792, 937, 940, 940, 945, 945, 948, 949, 954, 955, 1039, 1044, 1050, 1050, 1050, 1051, 1051, 1052, 1064, 1220, 1221, 1223, 1225, 1236, 1238, 1256, 1257, 1299, 1323, 1337, 1338, 1378, 1380, 1382, 1386, 1404, 1411, 1443, 1461, 1472, 1478, 1507, 1516], "q = (0, 1/2, 1)": [-24, 19, 29, 34, 46, 53, 59, 60, 64, 66, 66, 72, 73, 73, 77, 78, 81, 83, 84, 94, 96, 99, 99, 105, 109, 109, 114, 114, 118, 121, 121, 123, 126, 131, 136, 138, 138, 141, 144, 144, 151, 154, 156, 158, 165, 170, 172, 174, 175, 184, 185, 186, 190, 194, 199, 208, 213, 227, 230, 234, 236, 243, 252, 254, 262, 270, 282, 287, 309, 347, 353, 355, 368, 368, 371, 379, 379, 384, 388, 394, 399, 404, 409, 416, 489, 492, 494, 494, 500, 502, 538, 546, 551, 601, 605, 605, 618, 620, 621, 621, 626, 627, 699, 701, 702, 703, 704, 705, 728, 730, 736, 736, 738, 743, 749, 750, 752, 755, 755, 757, 785, 787, 790, 937, 938, 940, 945, 945, 945, 950, 957, 957, 1043, 1045, 1047, 1050, 1050, 1051, 1051, 1053, 1055, 1212, 1214, 1221, 1224, 1245, 1245, 1255, 1277, 1298, 1319, 1326, 1336, 1376, 1380, 1381, 1387, 1423, 1427, 1441, 1457, 1481, 1485, 1487, 1512], "q = (0, 0, 3/2)": [-9, 24, 24, 55, 60, 62, 62, 63, 63, 68, 68, 68, 77, 80, 80, 80, 90, 91, 91, 94, 94, 96, 110, 110, 110, 112, 112, 118, 118, 118, 127, 127, 128, 129, 132, 134, 134, 140, 140, 145, 154, 154, 155, 162, 162, 168, 174, 174, 181, 181, 187, 187, 193, 193, 204, 211, 211, 229, 229, 237, 237, 250, 250, 257, 270, 276, 277, 277, 313, 350, 350, 354, 367, 368, 368, 378, 378, 388, 391, 391, 399, 399, 406, 411, 490, 490, 494, 494, 504, 506, 543, 543, 546, 599, 599, 604, 617, 617, 623, 623, 624, 631, 700, 700, 703, 704, 704, 704, 732, 732, 734, 735, 739, 739, 748, 752, 752, 755, 756, 756, 785, 785, 790, 937, 937, 940, 945, 945, 947, 947, 958, 961, 1044, 1044, 1046, 1049, 1049, 1052, 1052, 1052, 1053, 1213, 1213, 1214, 1214, 1256, 1257, 1278, 1278, 1282, 1320, 1320, 1324, 1378, 1378, 1383, 1383, 1439, 1439, 1443, 1466, 1478, 1483, 1483, 1500]}, "dispersion_cm-1": {"(ζ, 0, 0)": {"ζ = 0": [-30, 0, 0, 0, 37, 46, 50, 57, 57, 57, 64, 64, 71, 72, 74, 76, 77, "…", 1466, 1478, 1479, 1485, 1528], "ζ = 3/8*": [-31, 23, 28, 31, 35, 49, 56, 60, 64, 65, 70, 71, 72, 75, 75, "…", 1471, 1473, 1479, 1487, 1523], "ζ = 3/4*": [-26, 25, 29, 42, 50, 56, 58, 62, 68, 68, 69, 73, 74, 76, 78, "…", 1460, 1476, 1484, 1492, 1510], "ζ = 3/2": [-24, 19, 29, 34, 45, 53, 59, 60, 64, 66, 66, 72, 73, 73, 77, "…", 1457, 1481, 1485, 1487, 1512]}, "(ζ, ζ, 0)": {"ζ = 0": [-30, 0, 0, 0, 37, 46, 50, 57, 57, 57, 64, 64, 71, 72, 74, 76, 77, "…", 1466, 1478, 1479, 1485, 1528], "ζ = 5/24*": [-31, 16, 26, 33, 38, 48, 56, 59, 62, 64, 70, 70, 73, 75, 76, "…", 1471, 1473, 1480, 1486, 1524], "ζ = 1/3*": [-30, 23, 26, 31, 48, 51, 55, 60, 63, 67, 68, 71, 73, 75, 76, "…", 1466, 1477, 1482, 1487, 1518], "ζ = 1/2": [-24, 19, 29, 34, 45, 53, 59, 60, 64, 66, 66, 72, 73, 73, 77, "…", 1457, 1481, 1485, 1487, 1512]}, "(0, 0, ζ)": {"ζ = 0": [-29, 0, 0, 0, 37, 37, 50, 57, 57, 60, 64, 64, 71, 71, 75, 76, 76, 82, 85, 87, 87, 90, 95, "…", 1419, 1441, 1441, 1478, 1478, 1503, 1528], "ζ = 1/4*": [-29, 14, 21, 28, 35, 36, 50, 59, 60, 60, 65, 65, 70, 73, 74, "…", 1442, 1473, 1483, 1503, 1526], "ζ = 3/4*": [-27, 30, 30, 45, 47, 48, 62, 65, 65, 67, 69, 69, 72, 74, 76, "…", 1442, 1471, 1490, 1501, 1510], "ζ = 3/2": [-9, 24, 24, 55, 60, 62, 62, 63, 63, 68, 68, 68, 77, 80, 80, 80, 90, 91, 91, 94, 94, 96, "…", 1443, 1465, 1478, 1483, 1483, 1500]}}, "density_of_states": {"bin_width_cm-1": 100, "percent_of_modes": [13, 20, 8, 8, 5, 2, 6, 12, 0, 5, 5, 0, 5, 4, 4, 1], "percent_imaginary": 0.6}, "mean_frequency_cm-1": null, "zero_point_energy_meV_per_atom": null, "vibrational_entropy_J_per_K_mol_atoms": null, "isochoric_heat_capacity_J_per_K_mol_atoms": null}, "ground_state": {"method": "r²SCAN", "program": "our DFT code", "energy_above_hull_meV_per_atom": 6, "magnetic_order": "ferromagnetic", "kind_of_order_is_decided_in_this_method": false}, "notes_on_the_results": {"notes": ["There are imaginary modes at 4 of the 4 wavevectors that were calculated. The lowest calculated mode is 32i cm⁻¹ at q = (1/2, 0, 1/2). It has 55% of its kinetic energy on O, 31% on K and 12% on B, and moves the atoms mostly perpendicular to c. So the crystal would distort at 0 K, unless zero-point motion prevents it. Heat can make such a structure stable, which harmonic phonons can't show.", "The optical frequencies at Γ are without the shift of the longitudinal modes, which takes none above the highest.", "The sums over the modes don't count as values, since they need every mode to be real. With every imaginary mode, which is 0.6% of all, taken as a real one of the same size, the sums over the zone give a mean frequency of 554 cm⁻¹, a zero-point energy of 103.1 meV per atom, and at 298 K an entropy of 18.8 and a heat capacity of 15.2 J/(K·mol of atoms). The lowest gap in the spectrum runs from 216 to 225 cm⁻¹.", "The forces are those of its calculated ferromagnetic order at 0 K.", "The remaining notes are on the crystal's structure and ground state.", "The magnetic order is undecided, since the lowest states are too close to rank with confidence."]}, "run_times": {"this_property": ["Our DFT code, r²SCAN single point, 257 runs (spin-polarised): from 30 s (55 atoms, 16 k-points) to 6.2 min (110 atoms, 8 k-points) on 16 vCPUs, summing to 7.9 h.", "Our DFT code, PBEsol single point, 2 runs (55 atoms, spin-polarised): 18 s (3×3×3 k-mesh) and 57 s (54 k-points) on 16 vCPUs (Intel Xeon).", "Our DFT code, PBEsol relaxation (55 atoms, 3×3×3 k-mesh, spin-polarised, 6 steps): 61 s on 16 vCPUs (Intel Xeon).", "Our DFT code, PBEsol single point with band energies, 2 runs (55 atoms, 54 k-points, spin-polarised): 52 s (bands at 9 k-points) and 2.5 min (bands at 28 k-points) on 16 vCPUs (Intel Xeon).", "Our DFT code, PBEsol DFPT permittivity and Born charges with their ground state (55 atoms, 3×3×3 k-mesh, further k-points of its own for the field's response, spin-polarised): 69 s on 16 vCPUs (AMD EPYC).", "phonopy, phonon spectrum and thermal properties from given force constants (55 atoms): 12 s on 4 vCPUs (AMD EPYC).", "phonopy, phonon density of states from given force constants (55 atoms): 4 s on 4 vCPUs (AMD EPYC).", "phonopy, phonon dispersion from given force constants (55 atoms): 3 s on 4 vCPUs (AMD EPYC).", "Together these used 129 vCPU-hours."]}}